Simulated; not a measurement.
{"formula": "CdGaSbTe", "space_group": "R3m", "property": "electronic permittivity and Born charges", "method": {"name": "HSE06 perturbation theory, with the ions held, on the structure from r²SCAN+rVV10", "program": "dft", "known_error": "In our tests of HSE06 on 19 crystals without moments, the electronic permittivity was typically 2% from the measured one, and at worst 35% too low."}, "notes": ["The indices and the reflectance, at normal incidence, hold well below the gap and above the vibrations, and the polarisability is by Clausius and Mossotti's relation. A single permittivity is a mean over directions, and the single index and the reflectance follow from the mean electronic permittivity. The principal indices are listed lowest first, and the birefringence is their spread.", "Tensors have x along a and y in the plane of a and b, and a Born tensor is that of the atom at its site's listed position, with a row for each direction of the field.", "The structure's stability wasn't tested in HSE06.", "The remaining notes are on the crystal's structure and ground state.", "The ground state's two gaps alone don't show whether spin–orbit coupling has inverted the bands.", "Without spin–orbit coupling, a narrow gap in r²SCAN+rVV10 of a compound of Sb, Te, Hg or Tl can be too wide as well as too narrow.", "With spin–orbit coupling a gap in r²SCAN+rVV10 is usually too narrow, unless the bands are inverted, so it needn't be nearer the real one than the gap without."], "caution": "Some of these results are doubtful; see the notes after them.", "structure": {"cell": {"a": 4.419, "c": 22.231}, "sites": [["Cd", "3a", 0, 0, 0], ["Ga", "3a", 0, 0, 0.4945], ["Sb", "3a", 0, 0, 0.1249], ["Te", "3a", 0, 0, 0.6143]], "relaxed_in": "r²SCAN+rVV10", "starting_structure": "a calculated one, made by putting other elements into a structure from the Materials Project or the Crystallography Open Database and relaxing it with the learned potential PET-OMat"}, "values": {"electronic_permittivity": 10.8, "refractive_index": 3.28, "principal_refractive_indices": [3.184, 3.328, 3.328], "birefringence": 0.144, "reflectance_below_the_gap": 0.284, "electronic_polarisability_Å3_per_formula_unit": 22.9, "electronic_permittivity_tensor": [[11.1, 0, 0], [0, 11.1, 0], [0, 0, 10.1]], "born_charges_e": [{"site": "Cd", "mean": 2.05, "tensor": [[1.94, 0, 0], [0, 1.94, 0], [0, 0, 2.28]]}, {"site": "Ga", "mean": 2.17, "tensor": [[2.15, 0, 0], [0, 2.15, 0], [0, 0, 2.21]]}, {"site": "Sb", "mean": -1.83, "tensor": [[-2.08, 0, 0], [0, -2.08, 0], [0, 0, -1.33]]}, {"site": "Te", "mean": -2.39, "tensor": [[-2.01, 0, 0], [0, -2.01, 0], [0, 0, -3.16]]}]}, "ground_state": {"method": "r²SCAN+rVV10", "program": "dft", "energy_above_hull_meV_per_atom": 42, "magnetic_order": "none"}, "notes_on_the_results": {"notes": ["Where the gap without exact exchange is narrow or closed, as it is here, HSE06's electronic permittivity can be far off.", "Spin–orbit coupling more than halves the gap in r²SCAN+rVV10, so these values, which leave it out, may be far off."]}, "run_times": {"this_property": ["HSE06 single point (4 atoms, 64 k-points): 13 s on 16 vCPUs (AMD EPYC).", "HSE06 DFPT permittivity and Born charges with their ground state (4 atoms, 64 k-points): 4.6 min on 16 vCPUs (AMD EPYC).", "HSE06 DFPT permittivity and Born charges with their ground state (4 atoms, 256 k-points, 2,048-point non-uniform k-mesh for the field's response in a reduced basis, 3×3×3 k-mesh for the exact exchange in that response): 11 min on 32 vCPUs (AMD EPYC).", "Together these used 7.2 vCPU-hours."]}}